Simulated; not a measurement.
{"formula": "RbK2OBr", "space_group": "P4/mmm", "property": "effective masses", "method": {"name": "r²SCAN+rVV10 without spin–orbit coupling or phonons, as the bare bands' conductivity masses, averaged over each edge's carriers at 300 K", "program": "The DFT code and BoltzTraP2 26.3.1"}, "notes": ["A carrier's mass is the harmonic mean over directions.", "The distance to the next band is the least at one k-point, among the states within 0.1 eV of the edge."], "caution": "Some of these results are doubtful; see the notes after them.", "values": {"electron_mass_mₑ": 0.39, "electron_masses_by_direction_mₑ": {"in the ab plane": 0.4, "along c": 0.37}, "electron_density_of_states_mass_mₑ": 0.38, "effective_density_of_conduction_states_at_300_K_per_cm3": 5.9e+18, "conduction_bottom_at": "Γ", "distance_to_the_next_conduction_band_eV": 1.37, "hole_mass_mₑ": 1.3, "hole_masses_by_direction_mₑ": {"in the ab plane": 8.1, "along c": 0.48}, "hole_density_of_states_mass_mₑ": 2.7, "effective_density_of_valence_states_at_300_K_per_cm3": 1.1e+20, "valence_top_at": "Γ", "distance_to_the_next_valence_band_eV": 0.08}, "structure": {"cell": {"a": 5.155, "c": 5.444}, "sites": [["Rb", "1a", 0, 0, 0], ["K", "2e", 0, 0.5, 0.5], ["O", "1b", 0, 0, 0.5], ["Br", "1c", 0.5, 0.5, 0]], "relaxed_in": "r²SCAN+rVV10", "starting_structure": "a calculated one from the Alexandria database"}, "ground_state": {"method": "r²SCAN+rVV10", "program": "dft", "energy_above_hull_meV_per_atom": 31, "magnetic_order": "none"}, "notes_on_the_results": {"notes": ["The gap of these bands, 1.01 eV, is well under HSE06's with spin–orbit coupling, 1.88, so their edges may be other states than the real ones, or have other shapes.", "The remaining notes are on the crystal's structure and ground state.", "At its size, the gap in r²SCAN+rVV10 is typically 20 to 40% too narrow, by our tests, and can be under half the real one."], "on_the_method": {"known_error": "These bands' gap is far from HSE06's, which our tests don't cover, and a light band's mass can then be off by a factor of two or more."}}, "run_times": {"this_property": ["r²SCAN+rVV10 single point with band energies, 3 runs (5 atoms, 5×5×5 k-mesh): from 9 s (bands at 67 k-points) to 16 s (bands at 203 k-points) on 4 vCPUs (Intel Xeon), summing to 36 s.", "r²SCAN+rVV10 single point with band energies, 3 runs (5 atoms, 5×5×5 k-mesh): from 4 s to 6 s (both of those: bands at 320 k-points) on 16 vCPUs (Intel Xeon), summing to 15 s.", "BoltzTraP2, band interpolation and Boltzmann transport (5 atoms, 4 bands, 542 irreducible k-points): 18 s on 4 vCPUs (AMD EPYC).", "Together these used 7.6 vCPU-minutes."]}}